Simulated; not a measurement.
{"material": "amorphous SiO₂/largely crystalline HfO₂ with an oxide layer of Ga, at 10.9×10¹⁴ cations/cm²", "family": "thinner and thicker dipole layers between amorphous silica and largely crystalline hafnia", "design": {"dopant": "Ga", "codopant": null, "share": 50, "cations": 12}, "added_cations_1e14_per_cm2": {"Ga": 10.88}, "method": "Learned potentials made this structure. NEP89 quenched the two films, and PET-MAD relaxed them, and then, with every mass set to 25 u, melted the middle of the stack at 5000 K, held it at 3200 K for 4.5 ps, cooled it to 1400 K in 9 ps and then to 100 K, and relaxed it. r²SCAN at 500 eV (PAW, Γ point, dipole correction) then relaxed it for up to 12 steps, towards 0.12 eV/Å. Atoms tagged 0 stayed where the potentials put them, and those tagged 2 moved as one body. The undoped stacks' and crystalline oxides' values were calculated beforehand in the DFT code, with the same PAW files. A threshold shift is the vacuum step of a blank, which is the same stack with a layer of HfO₂, less this stack's. The blank's layer has as many cations as this one. What HSE06 adds to the blank is taken from a blank with eight. No cell was tested for whether bonds still join the silica to the hafnia.", "check_against_measurements": "At this dose the method failed its check. With La, Al and Y, mean shifts from the blank were 0.37 V off, where predicting no shift gives 0.29, though the three came out in the measured order. From the stack with no layer, which wasn't the check's zero, they were 0.20 V off. The measured values were interpolated or scaled from other doses, and the other elements and quantities are unchecked at this one. No measured shift was compared for Ga.", "limits": "There is no silicon channel, gate metal or fixed charge, and the layer was put at the interface by hand. The potentials have no explicit long-range electrostatics. PET-MAD's energies favour large dipoles more than r²SCAN's do, so it probably exaggerates differences between layers. The slab's free faces can set its gap. The melt's height is fixed by an assumed volume for each oxide, which the added thickness mostly repeats.", "note": "This is one small glass. Its step scatters from glass to glass by 0.6 to 1.2 V, depending on the layer, so only the mean of many is a prediction. A state's shares are as the DFT code divides it among the atoms, and another division would give other shares.", "zero_of_the_shifts": "The blank only adds HfO₂ to HfO₂, which should shift nothing, yet its vacuum step lies 0.41 ± 0.05 V from that of the stack with no layer, for an unknown cause. So the zero of these shifts is unsure by about that much, and those from the blank were mostly more negative than the measured ones.", "threshold_shift_of_all_cells_V": {"mean": 0.132, "standard_error": 0.076, "cells": 128, "mean_from_the_stack_with_no_layer": 0.542}, "r2SCAN": {"vacuum_step_hafnia_less_silica_eV": -1.708, "slab_gap_eV": 3.897, "highest_filled_state_shares": {"O": 0.94, "Si": 0.02, "Hf": 0.0, "Ga": 0.03}, "lowest_empty_state_shares": {"O": 0.58, "Si": 0.02, "Hf": 0.07, "Ga": 0.34}, "threshold_shift_V": -0.151, "largest_force_left_eV_per_angstrom": 1.161, "dopants": {"Ga": {"effective_coordination_number": 4.34, "oxygen_bond_angstrom": 1.898, "share_of_its_oxygens_on_Si": 0.12, "share_of_its_oxygens_on_Hf": 0.71}}, "Si_O_Si_bridges": 46, "oxygens_on_one_Si": 4, "O_O_bonds": 0}, "structure_from_the_learned_potentials": {"cell_angstrom": [10.5, 10.5, 30.0], "elements": "O Si O O O O Si O O O Si O O Si O O Si Si Si O O Si O O O Si Si O Si O O O Si O O Si Si O O Si O Si O Si O O O O Si Si O O Si O O Si O O Si O O O O O O O Si O O O Si O O O Hf O O O O O Hf O O Hf O O Hf O O O Hf O O O Hf O O O Hf O Hf O O O O O O O O O O O Hf O O Hf Hf Hf O O Hf O O Hf Hf Hf Hf Hf Hf Hf O O O Hf Hf Hf O O O O O O Hf O Ga O Ga O O Ga Ga Ga Ga O Ga O O Ga O O Ga O O Ga O O O O Ga O O Ga O O", "tags": "010010001011001101110100101100110100100110001000000100100001011101101111112212221112112212212112212111222112122222112122222121222111111121111212111111111111111111111111111111", "positions_angstrom": [[7.891, 5.193, 6.547], [9.26, 1.926, 10.643], [6.822, 0.282, 8.277], [1.609, 0.13, 8.227], [1.869, 1.324, 10.5], [0.536, 1.276, 6.106], [8.693, 3.921, 7.211], [8.406, 7.182, 8.248], [3.617, 9.1, 12.115], [0.491, 7.145, 8.141], [8.835, 4.85, 10.269], [7.773, 1.733, 10.082], [2.058, 3.404, 5.597], [9.74, 7.282, 9.187], [9.915, 6.078, 10.276], [6.947, 8.566, 10.003], [4.563, 2.6, 8.486], [2.28, 8.26, 11.702], [3.712, 4.562, 11.925], [7.447, 5.678, 10.508], [5.439, 8.671, 7.98], [9.864, 9.489, 11.403], [3.94, 5.146, 5.458], [1.858, 6.798, 5.868], [3.285, 5.295, 10.521], [4.308, 0.776, 6.157], [6.55, 7.05, 10.566], [0.919, 9.175, 11.765], [6.03, 9.64, 9.131], [7.02, 7.79, 6.074], [6.144, 9.974, 12.508], [4.025, 1.126, 12.151], [7.302, 1.797, 8.543], [9.713, 8.731, 9.948], [4.41, 7.724, 5.712], [0.564, 7.515, 6.544], [7.135, 8.708, 12.837], [9.622, 7.086, 5.916], [4.414, 2.258, 5.408], [3.12, 2.064, 11.194], [9.645, 0.63, 11.55], [1.221, 1.483, 9.03], [6.127, 2.892, 8.583], [3.434, 6.524, 6.194], [5.209, 3.925, 11.971], [3.928, 3.719, 7.531], [5.436, 10.142, 5.8], [4.317, 1.161, 7.749], [8.194, 6.815, 6.668], [3.628, 3.622, 5.942], [8.135, 2.38, 7.259], [2.988, 8.893, 16.924], [0.884, 2.815, 6.526], [3.536, 6.479, 7.804], [10.153, 1.701, 9.313], [1.424, 10.497, 6.605], [8.848, 4.271, 8.772], [2.868, 0.084, 5.869], [5.616, 8.594, 6.363], [9.262, 3.517, 11.167], [0.703, 9.109, 6.287], [6.474, 7.362, 12.162], [2.621, 3.332, 12.048], [4.967, 10.266, 10.158], [10.112, 3.799, 6.438], [3.948, 2.602, 9.933], [3.593, 6.558, 9.496], [1.507, 2.741, 8.042], [5.156, 6.769, 9.844], [7.05, 8.386, 14.411], [4.721, 10.211, 11.771], [2.612, 7.704, 10.166], [6.584, 8.686, 20.462], [10.072, 8.772, 20.655], [10.108, 0.644, 23.062], [8.36, 10.028, 22.775], [9.989, 0.937, 20.965], [6.608, 9.706, 24.587], [8.359, 7.304, 22.583], [8.355, 2.055, 22.576], [1.306, 7.696, 17.074], [7.631, 2.636, 16.27], [6.49, 0.033, 16.914], [4.857, 8.558, 24.164], [10.149, 6.165, 20.86], [8.27, 4.059, 18.567], [1.356, 8.56, 24.168], [1.356, 4.782, 22.778], [1.38, 1.023, 19.259], [4.857, 10.029, 22.773], [8.356, 3.306, 24.162], [6.809, 3.368, 20.672], [8.358, 4.779, 22.776], [1.098, 9.093, 18.675], [8.367, 7.676, 20.5], [3.108, 2.013, 24.532], [3.112, 7.264, 24.54], [8.389, 9.177, 18.697], [6.607, 5.893, 23.067], [4.825, 0.959, 18.947], [10.068, 10.46, 19.216], [3.245, 3.464, 20.967], [4.855, 4.781, 22.777], [6.604, 7.265, 24.535], [6.606, 2.014, 24.53], [2.968, 6.209, 20.854], [1.117, 6.489, 18.672], [4.853, 7.306, 22.58], [3.063, 8.727, 20.315], [4.855, 2.055, 22.576], [10.104, 2.012, 24.535], [1.356, 10.03, 22.775], [3.107, 0.644, 23.061], [1.354, 7.308, 22.586], [4.526, 7.399, 15.118], [10.122, 4.95, 19.067], [8.358, 8.558, 24.166], [4.982, 9.059, 16.412], [3.106, 9.706, 24.588], [1.354, 2.057, 22.578], [4.856, 3.306, 24.162], [10.109, 9.704, 24.591], [10.104, 7.262, 24.544], [1.287, 7.629, 20.425], [10.106, 5.896, 23.07], [1.51, 2.467, 20.599], [1.355, 3.308, 24.164], [6.609, 0.642, 23.06], [3.106, 5.896, 23.068], [6.561, 10.335, 19.083], [8.48, 6.504, 18.818], [3.174, 0.918, 20.9], [8.201, 1.303, 19.076], [6.563, 4.862, 19.354], [4.797, 7.632, 20.348], [4.927, 2.24, 20.511], [6.606, 4.454, 24.59], [4.906, 3.723, 19.035], [10.439, 4.03, 17.21], [10.069, 3.394, 20.366], [4.811, 6.156, 19.045], [10.106, 4.453, 24.592], [3.066, 10.332, 18.892], [3.105, 4.454, 24.592], [8.321, 7.8, 17.372], [4.837, 2.872, 15.32], [8.112, 3.664, 14.745], [9.724, 4.375, 14.474], [6.952, 2.425, 13.914], [6.231, 1.476, 15.554], [3.383, 4.792, 19.607], [0.691, 4.484, 15.507], [8.434, 2.336, 20.7], [1.735, 6.139, 15.649], [1.271, 2.439, 17.429], [2.104, 7.178, 12.87], [6.635, 7.461, 16.755], [3.406, 1.806, 15.68], [1.765, 3.841, 18.955], [8.688, 8.911, 12.379], [8.76, 2.483, 17.644], [4.963, 9.003, 18.535], [2.728, 1.217, 17.273], [5.537, 3.729, 13.762], [9.94, 7.88, 16.58], [6.71, 5.046, 14.571], [3.773, 5.153, 13.47], [6.481, 0.807, 20.936], [6.332, 6.783, 14.991], [10.208, 1.354, 17.494], [1.849, 2.99, 15.68], [3.034, 6.586, 14.305], [4.57, 0.283, 15.308], [6.71, 6.157, 20.906]]}, "structure_after_r2SCAN": {"cell_angstrom": [10.5, 10.5, 30.0], "elements": "O Si O O O O Si O O O Si O O Si O O Si Si Si O O Si O O O Si Si O Si O O O Si O O Si Si O O Si O Si O Si O O O O Si Si O O Si O O Si O O Si O O O O O O O Si O O O Si O O O Hf O O O O O Hf O O Hf O O Hf O O O Hf O O O Hf O O O Hf O Hf O O O O O O O O O O O Hf O O Hf Hf Hf O O Hf O O Hf Hf Hf Hf Hf Hf Hf O O O Hf Hf Hf O O O O O O Hf O Ga O Ga O O Ga Ga Ga Ga O Ga O O Ga O O Ga O O Ga O O O O Ga O O Ga O O", "tags": "010010001011001101110100101100110100100110001000000100100001011101101111112212221112112212212112212111222112122222112122222121222111111121111212111111111111111111111111111111", "positions_angstrom": [[7.891, 5.193, 6.547], [9.263, 1.93, 10.635], [6.822, 0.282, 8.277], [1.609, 0.13, 8.227], [1.832, 1.35, 10.522], [0.536, 1.276, 6.106], [8.693, 3.921, 7.211], [8.406, 7.182, 8.248], [3.69, 9.139, 12.122], [0.491, 7.145, 8.141], [8.849, 4.857, 10.262], [7.776, 1.738, 10.08], [2.058, 3.404, 5.597], [9.74, 7.282, 9.187], [9.932, 6.077, 10.267], [6.956, 8.585, 10.005], [4.563, 2.6, 8.486], [2.348, 8.306, 11.68], [3.792, 4.58, 11.789], [7.476, 5.71, 10.535], [5.439, 8.671, 7.98], [9.919, 9.505, 11.402], [3.94, 5.146, 5.458], [1.858, 6.798, 5.868], [3.271, 5.295, 10.42], [4.308, 0.776, 6.157], [6.571, 7.076, 10.588], [0.975, 9.202, 11.748], [6.03, 9.64, 9.131], [7.02, 7.79, 6.074], [6.23, 10.086, 12.349], [4.035, 1.179, 12.126], [7.302, 1.797, 8.543], [9.719, 8.722, 9.967], [4.41, 7.724, 5.712], [0.564, 7.515, 6.544], [7.18, 8.833, 12.782], [9.622, 7.086, 5.916], [4.414, 2.258, 5.408], [3.096, 2.092, 11.177], [9.678, 0.638, 11.535], [1.221, 1.483, 9.03], [6.127, 2.892, 8.583], [3.434, 6.524, 6.194], [5.29, 3.941, 11.692], [3.928, 3.719, 7.531], [5.436, 10.142, 5.8], [4.317, 1.161, 7.749], [8.194, 6.815, 6.668], [3.628, 3.622, 5.942], [8.135, 2.38, 7.259], [3.176, 8.831, 15.732], [0.884, 2.815, 6.526], [3.536, 6.479, 7.804], [10.145, 1.701, 9.295], [1.424, 10.497, 6.605], [8.848, 4.271, 8.772], [2.868, 0.084, 5.869], [5.616, 8.594, 6.363], [9.272, 3.525, 11.159], [0.703, 9.109, 6.287], [6.554, 7.437, 12.185], [2.685, 3.387, 12.027], [4.933, 10.286, 10.107], [10.112, 3.799, 6.438], [3.893, 2.612, 9.899], [3.611, 6.587, 9.474], [1.507, 2.741, 8.042], [5.17, 6.789, 9.885], [6.966, 8.635, 14.383], [4.744, 10.275, 11.725], [2.672, 7.765, 10.143], [6.909, 8.989, 19.81], [10.473, 9.02, 20.076], [10.498, 0.949, 22.542], [8.75, 10.332, 22.255], [10.334, 1.156, 20.421], [6.998, 10.01, 24.066], [8.749, 7.609, 22.062], [8.746, 2.359, 22.055], [1.588, 7.957, 16.496], [8.043, 2.751, 15.756], [6.828, 0.214, 16.402], [5.247, 8.863, 23.644], [10.566, 6.416, 20.382], [8.684, 4.382, 17.928], [1.747, 8.865, 23.647], [1.747, 5.086, 22.257], [1.699, 1.58, 18.678], [5.247, 10.333, 22.252], [8.747, 3.61, 23.641], [7.233, 3.727, 20.051], [8.748, 5.084, 22.255], [1.659, 9.462, 18.14], [8.738, 7.958, 19.986], [3.499, 2.318, 24.011], [3.502, 7.569, 24.02], [8.769, 9.44, 18.148], [6.998, 6.198, 22.546], [5.254, 1.316, 18.499], [10.458, 10.689, 18.663], [3.697, 3.791, 20.459], [5.245, 5.085, 22.256], [6.994, 7.57, 24.014], [6.997, 2.318, 24.009], [3.375, 6.53, 20.357], [1.415, 6.852, 18.182], [5.244, 7.61, 22.06], [3.455, 9.051, 19.953], [5.245, 2.359, 22.055], [10.494, 2.316, 24.014], [1.747, 10.334, 22.254], [3.497, 0.949, 22.54], [1.744, 7.612, 22.065], [4.91, 7.237, 14.912], [10.564, 5.192, 18.592], [8.749, 8.862, 23.646], [5.188, 9.184, 15.784], [3.496, 10.011, 24.067], [1.744, 2.361, 22.057], [5.246, 3.61, 23.641], [10.499, 10.009, 24.07], [10.495, 7.567, 24.023], [1.688, 7.914, 19.91], [10.497, 6.2, 22.549], [1.882, 2.928, 20.115], [1.746, 3.612, 23.643], [6.999, 0.947, 22.539], [3.496, 6.2, 22.548], [6.92, 10.63, 18.484], [8.995, 6.785, 18.385], [3.528, 1.254, 20.414], [8.582, 1.575, 18.508], [6.987, 5.243, 18.701], [5.142, 7.921, 19.843], [5.396, 2.65, 20.0], [6.997, 4.758, 24.069], [5.308, 4.083, 18.476], [10.894, 3.874, 16.834], [10.397, 3.656, 19.899], [5.134, 6.491, 18.511], [10.497, 4.757, 24.071], [3.476, 10.727, 18.624], [3.495, 4.758, 24.071], [8.742, 7.973, 16.902], [5.24, 3.012, 14.985], [8.517, 3.718, 14.208], [10.123, 4.45, 14.106], [7.276, 2.51, 13.422], [6.632, 1.628, 15.1], [3.78, 5.134, 19.084], [1.089, 4.489, 15.125], [8.738, 2.519, 20.173], [1.987, 6.125, 15.435], [1.577, 2.298, 16.886], [2.214, 7.21, 12.828], [7.142, 7.17, 16.536], [3.787, 1.912, 15.181], [2.077, 4.38, 18.61], [8.754, 8.951, 12.413], [9.221, 2.696, 17.091], [5.072, 9.342, 17.914], [3.161, 1.228, 16.773], [5.869, 3.852, 13.401], [10.252, 8.221, 15.97], [7.141, 5.122, 14.094], [3.992, 5.231, 13.264], [6.979, 1.173, 20.413], [6.678, 6.734, 14.802], [10.49, 1.248, 16.824], [2.214, 2.967, 15.164], [3.312, 6.669, 14.166], [4.895, 0.417, 14.768], [7.089, 6.477, 20.339]]}, "run_times": ["melt and quench of 2 cells with the learned potential PET-MAD, 64 runs (174 atoms): 2,351 to 6,699 s each on 4 vCPUs (AMD EPYC, Intel Xeon).", "r²SCAN relaxation, 128 runs (174 atoms): 99 to 1,350 s each on 16 vCPUs (AMD EPYC, Intel Xeon).", "HSE06 single point, 4 runs (174 atoms): 418 to 975 s each on 16 vCPUs (AMD EPYC, Intel Xeon)."]}